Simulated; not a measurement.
{"formula": "LaY2Cu", "space_group": "P4/mmm", "property": "Bader charges", "method": {"name": "r²SCAN, with Bader's analysis of the density", "program": "our DFT code", "known_error": "In our tests on over 100 crystals, our DFT code's and VASP's mean charges of an element differed by 0.01 e in the median, and by about 0.3 e at most, in perchlorates, where our DFT code's match a calculation with all the electrons."}, "notes": ["A Bader charge is not an oxidation state: in a salt it's usually smaller, and in an alloy it also counts how the atoms share the space.", "Our own script averages the atoms' charges, and gives any maximum of the density on a bond between two like atoms of a non-metal or metalloid to those atoms.", "Electrons between the atoms, as in an electride, count as an atom's unless the density has a maximum there."], "values": {"mean_charges_e": {"La": -0.22, "Y": 1.05, "Cu": -1.89}, "mean_basin_volumes_Å3": {"La": 39.1, "Y": 22.5, "Cu": 28.6}}, "structure": {"cell": {"a": 3.501, "c": 9.204}, "sites": [["La", "1a", 0, 0, 0], ["Y", "2h", 0.5, 0.5, 0.3178], ["Cu", "1b", 0, 0, 0.5]], "relaxed_in": "r²SCAN", "starting_structure": "a calculated one from the Alexandria database"}, "ground_state": {"method": "r²SCAN", "program": "our DFT code", "energy_above_hull_meV_per_atom": 55, "magnetic_order": "none"}, "run_times": {"this_property": ["Our DFT code, r²SCAN single point with Bader charges (4 atoms, 1,960 k-points): 27 s on 4 vCPUs (AMD EPYC)."]}}